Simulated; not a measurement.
{"series": "Ni (in place of Mo) paired with another guest in Mo", "what_changes": "the other guest", "about": "These values are gathered from the members' own records, and the series may have further members that aren't given here. A pair of members is compared in the methods that have both. The methods disagree on it if two put it in opposite orders, each by more than any stated margin, and it's otherwise too close to tell if one is within that margin. Signs are counted likewise. A percentage is null where the mean size is within the margin. Agreement between methods doesn't show that they're right.", "quantities": [{"quantity": "the greatest binding energy among the forms calculated, positive where the two attract, in eV", "methods_and_checks": ["Plane-wave PAW DFT in VASP 6.6.1, at 0 K and with no zero-point energy, in one periodic supercell of the ideal crystal. The learned potential PET-MAD proposed starts, and r²SCAN relaxed them. PBEsol and RPBE are single points on those structures, scaled to each one's own volume, and might themselves prefer others. All three share r²SCAN's corrections for a denser k-mesh and for elastic images. Against five measured pairs of substitutional metals in Cu and Ag, r²SCAN's mean error is 0.03 eV (29%), and it missed our mark on their differences, so close members may be out of order. It binds six measured pairs with interstitial guests in Nb and Ta 8 to 80% too weakly, which met our mark for two interstitials, and missed it for an interstitial with a substitutional guest. Compounds haven't been checked. In three tests in Al and Cu, a larger cell moved r²SCAN's values by 0.001 to 0.08 eV (2 to 60%)."], "members": [{"member": "C (between the sites)", "note": "r²SCAN's are 1.83 Å apart. Its own record lists doubts.", "r²SCAN": 1.166, "PBEsol": 1.162, "RPBE": 0.972}, {"member": "O (between the sites)", "note": "r²SCAN's are 1.95 Å apart. Its own record lists doubts.", "r²SCAN": 1.168, "PBEsol": 1.162, "RPBE": 1.009}], "agreement": {"margin": 0.02, "all methods": {"on_each_member's_sign": {"agree": 2, "disagree": 0}, "on_each_pair's_order": {"agree": 0, "disagree": 0, "too_close_to_tell": 1}}, "PBEsol against r²SCAN": {"on_each_member's_sign": {"agree": 2, "disagree": 0}, "on_each_pair's_order": {"agree": 0, "disagree": 0, "too_close_to_tell": 1}, "mean_difference": -0.005, "mean_absolute_difference_as_percent_of_the_mean_size": 0.4, "mean_absolute_difference_in_changes_between_members_as_percent_of_their_mean_size": null}, "RPBE against r²SCAN": {"on_each_member's_sign": {"agree": 2, "disagree": 0}, "on_each_pair's_order": {"agree": 0, "disagree": 0, "too_close_to_tell": 1}, "mean_difference": -0.176, "mean_absolute_difference_as_percent_of_the_mean_size": 15.1, "mean_absolute_difference_in_changes_between_members_as_percent_of_their_mean_size": null}}}, {"quantity": "the binding energy of the closest form calculated (r²SCAN's lowest of any within 0.15 Å of the least distance), positive where the two attract, in eV", "methods_and_checks": ["Plane-wave PAW DFT in VASP 6.6.1, at 0 K and with no zero-point energy, in one periodic supercell of the ideal crystal. The learned potential PET-MAD proposed starts, and r²SCAN relaxed them. PBEsol and RPBE are single points on those structures, scaled to each one's own volume, and might themselves prefer others. All three share r²SCAN's corrections for a denser k-mesh and for elastic images. Against five measured pairs of substitutional metals in Cu and Ag, r²SCAN's mean error is 0.03 eV (29%), and it missed our mark on their differences, so close members may be out of order. It binds six measured pairs with interstitial guests in Nb and Ta 8 to 80% too weakly, which met our mark for two interstitials, and missed it for an interstitial with a substitutional guest. Compounds haven't been checked. In three tests in Al and Cu, a larger cell moved r²SCAN's values by 0.001 to 0.08 eV (2 to 60%)."], "members": [{"member": "C (between the sites)", "note": "r²SCAN's are 1.83 Å apart. Its own record lists doubts.", "r²SCAN": 1.166, "PBEsol": 1.162, "RPBE": 0.972}, {"member": "O (between the sites)", "note": "r²SCAN's are 1.95 Å apart. Its own record lists doubts.", "r²SCAN": 1.168, "PBEsol": 1.162, "RPBE": 1.009}], "agreement": {"margin": 0.02, "all methods": {"on_each_member's_sign": {"agree": 2, "disagree": 0}, "on_each_pair's_order": {"agree": 0, "disagree": 0, "too_close_to_tell": 1}}, "PBEsol against r²SCAN": {"on_each_member's_sign": {"agree": 2, "disagree": 0}, "on_each_pair's_order": {"agree": 0, "disagree": 0, "too_close_to_tell": 1}, "mean_difference": -0.005, "mean_absolute_difference_as_percent_of_the_mean_size": 0.4, "mean_absolute_difference_in_changes_between_members_as_percent_of_their_mean_size": null}, "RPBE against r²SCAN": {"on_each_member's_sign": {"agree": 2, "disagree": 0}, "on_each_pair's_order": {"agree": 0, "disagree": 0, "too_close_to_tell": 1}, "mean_difference": -0.176, "mean_absolute_difference_as_percent_of_the_mean_size": 15.1, "mean_absolute_difference_in_changes_between_members_as_percent_of_their_mean_size": null}}}]}